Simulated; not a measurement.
{"formula": "Ag3Au3Sn2", "space_group": "C2/m", "property": "Mössbauer parameters", "of": {"nucleus": "197Au"}, "method": {"name": "r²SCAN", "program": "dft", "known_error": "Those of linear gold(I) were 11 to 38% too small, and those of square-planar gold(III) up to 1.9 mm/s off, most of all where the measured one is near zero."}, "notes": ["Spin–orbit coupling is left out, which can move the gradients at and beside Au and Sn. In our tests it moved some heavy elements' by next to nothing, and Bi's in Bi₂Se₃ by over half.", "The remaining notes are on the crystal's structure and ground state.", "The crystal's structure is within 0.1 Å of space group Immm."], "caution": "Some of these results are doubtful; see the notes after them.", "structure": {"cell": {"a": 12.66, "b": 5.158, "c": 5.162, "beta": 113.91}, "sites": [["Ag", "2a", 0, 0, 0], ["Ag", "4i", 0.1188, 0, 0.617], ["Au", "2d", 0, 0.5, 0.5], ["Au", "4i", 0.3753, 0, 0.8745], ["Sn", "4i", 0.2531, 0, 0.2509]], "relaxed_in": "r²SCAN", "starting_structure": "a calculated one from the Alexandria database"}, "values": {"sites": {"Au1": {"isomer_shift_mm_per_s": null, "quadrupole_splitting_mm_per_s": -0.41, "Vzz_1e21_V_per_m2": -3.74, "asymmetry": 0.48, "Vzz_axis": "at 86° to its shortest bond (to Sn)"}, "Au2": {"isomer_shift_mm_per_s": null, "quadrupole_splitting_mm_per_s": -1.36, "Vzz_1e21_V_per_m2": -12.5, "asymmetry": 0.43, "Vzz_axis": "along its bonds to Ag and Au"}}}, "ground_state": {"method": "r²SCAN", "program": "dft", "energy_above_hull_meV_per_atom": 98, "magnetic_order": "none"}, "notes_on_the_results": {"notes": ["The parameters are for atoms at rest. Velocities are for the γ ray of 77.3 keV. The splitting has the sign of eQVzz, for the ground level's tabulated quadrupole moment Q of +547 mb (Stone, IAEA, INDC(NDS)-0833, 2021). A site's number counts its element's sites in the structure's order.", "At Au1 the isomer shift comes out as +0.46 mm/s.", "At Au1, a coarser mesh of k-points changes the quadrupole splitting by 0.05 mm/s.", "At Au2 the isomer shift comes out as +1.56 mm/s.", "By Löwdin's projections in the DFT code, Au1's d orbitals hold 9.74 electrons, and dxy + dx²−y² − (dxz + dyz)/2 − dz² is −0.03, with z along the axis of Vzz; Au2's d orbitals hold 9.71 electrons, and dxy + dx²−y² − (dxz + dyz)/2 − dz² is 0.00, with z along the axis of Vzz. These counts move charge from anions to cations, so they compare only between sites with like neighbours, and to about 0.03 electron. A positive imbalance makes Vzz more positive, but uneven p orbitals, which aren't counted, often outweigh it.", "The isomer shift is against a source in Pt, from the density at the nucleus by a straight line that is fitted to the measured shifts of 12 sites. It misses those by nearly a fifth of their range, so the shift isn't given as a value."]}, "run_times": {"this_property": ["r²SCAN single point with electric field gradients (8 atoms, 2,560 k-points): 38 s on 16 vCPUs (Intel Xeon).", "r²SCAN single point with electric field gradients on a coarser k-mesh as a check (8 atoms, 1,200 k-points): 2.1 min on 4 vCPUs (Intel Xeon).", "r²SCAN single point (8 atoms, 576 k-points): 42 s on 16 vCPUs (AMD EPYC).", "Together these used 30 vCPU-minutes."]}}